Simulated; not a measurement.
{"formula": "NaFeInF6", "space_group": "P4_2nm", "property": "refractive index and optical absorption", "method": {"name": "r²SCAN+U by independent particles, moved to HSE06's gap, without excitons, local fields, phonons or spin–orbit coupling", "program": "dft", "known_error": "We have no test on magnets, and in our tests on 54 other crystals with direct gaps over 1.2 eV, it missed the refractive index measured below the gap by 3% on average."}, "notes": ["In a magnet one shift for all transitions is crude, and those within an ion's own shell, which colour many such crystals, are missing.", "Spin–orbit coupling, which is left out, may change the gap and this spectrum.", "The onsets share the error of HSE06's gap. In our tests on 44 magnetic insulators of 3d metals, HSE06 missed the measured gap, mostly an edge of absorption, by 0.7 eV on average, and was usually too wide.", "The remaining notes are on the crystal's structure and ground state.", "In our tests on five chlorides and bromides, the gap in r²SCAN with a U was up to 1.5 eV too narrow. We have tested no fluoride, whose gap may be several eV too narrow.", "r²SCAN+U can choose the wrong magnetic order, or give one to a crystal that really has none."], "caution": "Some of these results are doubtful; see the notes after them.", "values": {"refractive_index_at_long_wavelengths": 1.48, "electronic_permittivity": 2.18, "refractive_index_at_589_nm": 1.49, "refractive_index_at_589_nm_by_polarisation": {"across c": 1.48, "along c": 1.5}, "birefringence_at_long_wavelengths": 0.021, "birefringence_at_589_nm": 0.024, "abbe_number": null, "onset_of_direct_absorption_at_1_per_μm_eV": 5.49, "onset_above_band_gap_eV": 2.81, "onset_of_direct_absorption_at_10_per_μm_eV": 7.23, "direct_absorption_at_589_nm_per_μm": 0, "efficiency_of_an_ideal_solar_cell_0.5_μm_thick_by_direct_absorption_percent": 0.5}, "structure": {"cell": {"a": 4.914, "c": 9.995}, "sites": [["Na", "2a", 0, 0, 0], ["Fe", "2a", 0, 0, 0.3334], ["In", "2a", 0, 0, 0.6665], ["F", "4c", 0.1845, 0.1845, 0.5012], ["F", "4c", 0.2027, 0.2027, 0.1758], ["F", "4c", 0.2075, 0.2075, 0.8201]], "relaxed_in": "r²SCAN+U (U = 2.5 eV on Fe)", "starting_structure": "a guess, made by putting other elements into another crystal's structure, and relaxing or resizing it with learned potentials"}, "ground_state": {"method": "r²SCAN+U", "program": "dft", "energy_above_hull_meV_per_atom": 1, "magnetic_order": "antiferromagnetic", "kind_of_order_is_decided_in_this_method": false}, "notes_on_the_results": {"notes": ["Every transition is moved up by 0.62 eV, which makes the least direct gap 2.69 eV, as in HSE06. That is also its band gap, to within 0.02 eV.", "The transition across r²SCAN+U's least direct gap is forbidden or nearly so: its Kane energy 2|p|²/m is under 0.01 eV. No transition at that point up to 3.0 eV higher has a mean Kane energy of 1 eV.", "Direct absorption that is under 1 per μm, but can still matter in a thick piece, begins at the least direct gap of 2.69 eV.", "Some polarisation reaches 1 per μm at 4.05 eV, but from 4.56 to 5.28 eV none does, and only at 5.59 eV do they all. By axis, it is first reached at 5.59 eV across c and 4.05 eV along c. In between, the strongest absorption falls back to 0.10 per μm, at 4.78 eV.", "Up to 10 eV, the mean ε₂, smoothed by 0.1 eV, has a peak of 1.5 at 8.6 eV.", "The mean index rises by 0.0090 from 656 to 486 nm, for an Abbe number of 54.2, which doesn't count, since the crystal absorbs at or near those wavelengths.", "Sunlight (AM1.5G) offers 4.1 mA/cm² above the band gap of 2.68 eV, of which a film 500 nm thick on a mirror, with no reflection at its front, absorbs 0.3. With only the radiative loss of a perfect absorber with that gap, a film's efficiency would be 0.5%.", "A weaker band lies below the main absorption, and the onset at 1 per μm may be either's.", "The remaining notes are on the crystal's structure and ground state.", "The magnetic order is undecided, since the lowest states are too close to rank with confidence.", "The gap depends on the order: in r²SCAN+U and on the same k-points, another state, with a net moment of 4.0 μB per formula unit, has a gap that is 0.12 eV narrower."]}, "run_times": {"this_property": ["HSE06 single point with band energies (36 atoms, 45 k-points, bands at 8 k-points, spin-polarised): 4.4 min on 32 vCPUs (Intel Xeon).", "r²SCAN+U single point with independent-particle optics (36 atoms, 96 k-points, 285 bands, k·p interpolation between the k-points, spin-polarised): 6.7 min on 16 vCPUs (Intel Xeon).", "r²SCAN+U single point with independent-particle optics (36 atoms, 96 k-points, 1 k-point for the optics, 71 empty bands, spin-polarised): 3.0 min on 16 vCPUs (Intel Xeon).", "Together these used 5.0 vCPU-hours."]}}